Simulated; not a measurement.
{"formula": "Zr4BN3", "space_group": "Pm-3m", "property": "relaxed structure and formation energy", "method": {"name": "r²SCAN", "program": "dft", "known_error": "On compounds other than oxides and halides in our tests, it missed measured formation enthalpies by 0.06 eV per atom and volumes by 1.6% on average. Its competing phases and elements may have used any of our builds. Put on one zero, their energies agreed within 0.13 meV per atom in nine of ten, but about one magnetic run in fifty ended in another state."}, "notes": ["A learned potential took the relaxation's first steps, and DFT finished it. No distortion of lower symmetry was looked for, except any that an order of spins or orbitals brings, so the crystal may be unstable against one.", "The hull is built from a list of measured and predicted phases of these elements, in the same method. Most of those were relaxed by a learned potential and then loosely by DFT, which in a few left the potential's cell as it was.", "In our tests the cohesive energies of 22 transition metals missed by 0.4 eV per atom on average, and a compound carries its elements' errors in proportion.", "The states at the Fermi level are averaged over about 0.1 eV.", "A label such as Zr1 counts that element's sites, in the structure's order.", "Our list of phases has no other structure of this formula, so none was compared.", "The relaxed crystal is itself among the listed phases, one from the Materials Project."], "values": {"formation_energy_eV_per_atom": -1.665, "energy_above_hull_meV_per_atom": 21, "cohesive_energy_eV_per_atom": 7.08, "band_gap_eV": 0.0, "states_at_fermi_level_per_eV_per_atom": 0.3, "unenhanced_sommerfeld_coefficient_mJ_per_K2_per_mol_of_atoms": 0.7, "density_g_per_cm3": 6.87, "volume_Å3_per_atom": 12.62, "magnetic_order": "none", "dimensions_of_bonding": 3, "is_polar": false, "nearest_neighbours_Å": {"Zr–B": 2.33, "Zr–N": 2.33}, "neighbours": {"Zr1": "6 N at 2.33 Å and 12 Zr at 3.29 Å [ZrN₆ octahedron]", "Zr2": "2 B at 2.33 Å, 4 N at 2.33 Å and 12 Zr at 3.29 Å [ZrB₂N₄ octahedron]", "B": "6 Zr at 2.33 Å", "N": "6 Zr at 2.33 Å"}, "lowest_mixture_of_other_formulas": [{"formula": "Zr6BN4", "space_group": "C2", "share_of_atoms": 0.458, "formation_energy_eV_per_atom": -1.613, "structure_is_from": "our own calculations"}, {"formula": "ZrN", "space_group": "P6_3/mmc", "share_of_atoms": 0.417, "formation_energy_eV_per_atom": -1.953, "structure_is_from": "our own calculations"}, {"formula": "ZrB2", "space_group": "P6/mmm", "share_of_atoms": 0.125, "formation_energy_eV_per_atom": -1.063, "structure_is_from": "the Materials Project"}], "energy_above_that_mixture_meV_per_atom": 21}, "structure": {"cell": {"a": 4.657}, "sites": [["Zr", "1a", 0, 0, 0], ["Zr", "3c", 0, 0.5, 0.5], ["B", "1b", 0.5, 0.5, 0.5], ["N", "3d", 0.5, 0, 0]], "relaxed_in": "r²SCAN", "before_relaxation": {"source": "a calculated one from the Materials Project", "space_group": "Pm-3m", "cell": {"a": 4.659}, "sites": [["Zr", "1a", 0, 0, 0], ["Zr", "3c", 0, 0.5, 0.5], ["B", "1b", 0.5, 0.5, 0.5], ["N", "3d", 0.5, 0, 0]]}}, "notes_on_the_results": {"notes": ["Through its 6 N, Zr1 shares edges with 12 Zr, and corners with 6 Zr (Zr–N–Zr 180°). Through its 4 N, Zr2 shares edges with 4 Zr, and corners with 12 Zr (Zr–N–Zr 90 to 180°). That count leaves out B.", "The formation energy is relative to ω-Zr (lower in r²SCAN than its usual form), α-rhombohedral B and N₂ molecules.", "The ZrN in the mixture lies 16 meV per atom below a measured form, which is in space group Fm-3m (COD 1538058).", "No lower state came from starting with parallel spins."]}, "run_times": {"relaxation_and_ground_state": ["The learned potential PET-MAD, first guess at the structure, which DFT may not use (8 atoms): 9 s on 4 vCPUs (Intel Xeon).", "r²SCAN single point, 5 runs (8 atoms): from 5 s (500 k-points, light settings) to 7 s (500 k-points, spin-polarised, light settings) on 4 vCPUs (AMD EPYC), summing to 30 s.", "r²SCAN relaxation (8 atoms, 500 k-points, 5 steps): 9 s on 4 vCPUs (AMD EPYC).", "r²SCAN single point with band energies (8 atoms, 500 k-points, bands at 85 k-points): 8 s on 4 vCPUs (AMD EPYC).", "Together these used 3.7 vCPU-minutes."]}}